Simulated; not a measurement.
{"formula": "CaYCuSe2S", "space_group": "Cmcm", "property": "phonon spectrum", "method": {"name": "harmonic phonons by finite displacements in r²SCAN", "program": "Our DFT code for the forces and phonopy 4.13 for the interpolation, with our own scripts for the force constants and sums", "known_error": "In our tests of r²SCAN, 11 of 136 crystals with a measured structure had an imaginary mode, and in 7 crystals whose lowest mode was at 20i to 73i cm⁻¹, VASP's lay within 9 cm⁻¹ of it."}, "notes": ["The force constants are from frozen waves at 6 distinct wavevectors, on a superlattice that is at least 7 Å across.", "The LO–TO splitting is from Born charges and ε∞ found by perturbation theory in our DFT code with r²SCAN.", "The optical frequencies at Γ are without the shift of the longitudinal modes.", "The zone's boundary is listed only where a wave doubles the cell.", "The dispersion's lines are in the reciprocal axes of the conventional cell, and run from Γ up to the wave that doubles the primitive cell. A point with * is interpolated, which is least sure for the lowest branches, and can make a real mode imaginary. At ζ = 0 the longitudinal modes have their shift for that direction. On a superlattice under 10 Å across, a low mode with * can be off by half or more, as one was in our test of HfVGe.", "A negative frequency is an imaginary one.", "Wavevectors q are in the reciprocal axes of the conventional cell. After ≡ comes the shortest equivalent one.", "The remaining notes are on the crystal's structure and ground state.", "r²SCAN puts Cu's and Ag's filled d levels too high, so such a compound's gap is typically 0.6 to 1.1 eV too narrow, and can close."], "caution": "Some of these results are doubtful; see the notes after them.", "values": {"has_imaginary_modes": true, "most_imaginary_frequency_cm-1": -16, "most_imaginary_at": "q = (1, 0, 0) ≡ (0, 1, 0)", "highest_frequency_cm-1": 289, "optical_frequencies_at_gamma_cm-1": [64, 66, 77, 81, 82, 85, 100, 109, 110, 111, 117, 130, 134, 141, 145, 152, 155, 158, 158, 165, 166, 175, 190, 192, 204, 204, 220, 228, 229, 237, 249, 250, 273], "highest_longitudinal_frequency_at_gamma_cm-1": 289, "frequencies_at_zone_boundary_cm-1": {"q = (1, 0, 0) ≡ (0, 1, 0)": [-16, 53, 60, 72, 74, 77, 77, 83, 83, 87, 88, 109, 113, 123, 126, 130, 137, 148, 152, 153, 159, 162, 165, 169, 177, 178, 204, 208, 214, 222, 229, 231, 241, 266, 266, 274], "q = (0, 0, 1/2)": [31, 31, 41, 41, 66, 66, 84, 84, 97, 97, 119, 119, 121, 121, 128, 128, 145, 145, 149, 149, 163, 163, 167, 167, 189, 189, 193, 193, 214, 214, 228, 228, 249, 249, 283, 283], "q = (1, 0, 1/2) ≡ (0, 1, 1/2)": [49, 49, 62, 62, 77, 77, 78, 78, 82, 82, 115, 115, 115, 115, 120, 120, 141, 141, 151, 151, 163, 163, 172, 172, 175, 175, 194, 194, 220, 220, 230, 230, 254, 254, 278, 278], "q = (1/2, 1/2, 0)": [74, 75, 82, 85, 86, 90, 90, 91, 99, 102, 103, 119, 121, 130, 131, 138, 145, 152, 160, 163, 169, 175, 176, 178, 180, 182, 192, 194, 210, 226, 234, 242, 246, 262, 271, 276], "q = (1/2, 1/2, 1/2)": [79, 79, 82, 82, 85, 85, 94, 94, 98, 98, 118, 118, 127, 127, 131, 131, 143, 143, 165, 165, 171, 171, 178, 178, 179, 179, 191, 191, 220, 220, 242, 242, 254, 254, 273, 273]}, "dispersion_cm-1": {"(ζ, 0, 0)": {"ζ = 0": [0, 0, 0, 64, 66, 77, 81, 82, 85, 100, 109, 110, 111, 117, 131, 134, 141, 145, 153, 155, 158, 158, 165, 175, 190, 192, 200, 204, 204, 220, 228, 237, 249, 250, 274, 276], "ζ = 1/2*": [73, 78, 84, 84, 87, 88, 88, 92, 99, 102, 103, 120, 121, 128, 133, 138, 142, 153, 160, 165, 169, 176, 176, 178, 180, 182, 185, 202, 211, 224, 234, 242, 246, 262, 271, 276], "ζ = 1": [-16, 53, 60, 72, 74, 77, 77, 83, 83, 87, 88, 109, 113, 123, 126, 130, 137, 148, 152, 153, 159, 162, 165, 169, 177, 178, 204, 208, 214, 222, 229, 231, 241, 266, 266, 274]}, "(0, ζ, 0)": {"ζ = 0": [0, 0, 0, 64, 66, 77, 81, 82, 85, 103, 109, 110, 111, 117, 131, 134, 141, 148, 153, 158, 158, 165, 166, 175, 179, 190, 192, 204, 208, 228, 229, 233, 237, 250, 274, 282], "ζ = 1/2*": [14, 35, 55, 57, 69, 75, 77, 82, 84, 96, 99, 110, 112, 125, 128, 129, 132, 150, 158, 158, 160, 160, 165, 168, 183, 183, 189, 210, 216, 223, 228, 230, 239, 259, 270, 279], "ζ = 1": [-16, 53, 60, 72, 74, 77, 77, 83, 83, 87, 88, 109, 113, 123, 126, 130, 137, 148, 152, 153, 159, 162, 165, 169, 177, 178, 204, 208, 214, 222, 229, 231, 241, 266, 266, 274]}, "(0, 0, ζ)": {"ζ = 0": [0, 0, 0, 66, 66, 77, 81, 82, 85, 100, 110, 111, 114, 130, 131, 134, 141, 145, 153, 155, 158, 165, 166, 175, 180, 190, 192, 204, 206, 220, 228, 229, 249, 250, 274, 289], "ζ = 1/4*": [13, 21, 34, 56, 57, 77, 81, 85, 89, 101, 113, 113, 117, 125, 128, 139, 140, 144, 150, 153, 160, 165, 165, 171, 183, 190, 192, 200, 209, 218, 228, 229, 249, 250, 277, 288], "ζ = 1/2": [31, 31, 41, 41, 66, 66, 84, 84, 97, 97, 119, 119, 121, 121, 128, 128, 145, 145, 149, 149, 163, 163, 167, 167, 189, 189, 193, 193, 214, 214, 228, 228, 249, 249, 283, 283]}}, "density_of_states": {"bin_width_cm-1": 20, "percent_of_modes": [0, 1, 2, 8, 16, 8, 9, 11, 12, 10, 5, 3, 8, 6, 0], "percent_imaginary": "<0.1"}, "mean_frequency_cm-1": null, "zero_point_energy_meV_per_atom": null, "vibrational_entropy_J_per_K_mol_atoms": null, "isochoric_heat_capacity_J_per_K_mol_atoms": null}, "structure": {"cell": {"a": 3.955, "b": 12.994, "c": 10.314}, "sites": [["Ca", "4c", 0, 0.2578, 0.25], ["Y", "4a", 0, 0, 0], ["Cu", "4c", 0, 0.5211, 0.25], ["Se", "8f", 0, 0.3546, 0.5721], ["S", "4c", 0, 0.92, 0.25]], "relaxed_in": "r²SCAN", "starting_structure": "a calculated one from the Open Quantum Materials Database"}, "ground_state": {"method": "r²SCAN", "program": "our DFT code", "energy_above_hull_meV_per_atom": 1, "magnetic_order": "none"}, "notes_on_the_results": {"notes": ["There are imaginary modes at 1 of the 6 wavevectors that were calculated. The lowest calculated mode is 16i cm⁻¹ at the zone-boundary point q = (1, 0, 0) ≡ (0, 1, 0). It has 48% of its kinetic energy on Se, 22% on Y and 21% on Ca, and moves the atoms mostly along c. Ca moves furthest. So the crystal would probably distort at 0 K, unless zero-point motion prevents it. Heat can make such a structure stable, which harmonic phonons can't show.", "The sums over the modes don't count as values, since they need every mode to be real. With every imaginary mode taken as a real one of the same size, the sums over the zone give a mean frequency of 153 cm⁻¹, a zero-point energy of 28.5 meV per atom, and at 298 K an entropy of 35.5 and a heat capacity of 23.7 J/(K·mol of atoms)."]}, "run_times": {"this_property": ["Our DFT code, r²SCAN single point, 15 runs (12 atoms, 96 k-points): 20 to 43 s each on 4 vCPUs (AMD EPYC), summing to 8.6 min.", "Our DFT code, r²SCAN single point, 40 runs (24 atoms, 48 k-points): 19 to 35 s each on 16 vCPUs (AMD EPYC), summing to 19 min.", "Our DFT code, r²SCAN DFPT permittivity and Born charges with their ground state (12 atoms, 81 k-points, further k-points of its own for the field's response): 52 s on 16 vCPUs (AMD EPYC).", "phonopy, phonon spectrum and thermal properties from given force constants (12 atoms): 3 s on 4 vCPUs (AMD EPYC).", "phonopy, phonon density of states from given force constants (12 atoms): 2 s on 4 vCPUs (AMD EPYC).", "phonopy, phonon dispersion from given force constants (12 atoms): 2 s on 4 vCPUs (AMD EPYC).", "Together these used 5.8 vCPU-hours."]}}